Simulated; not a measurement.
{"formula": "C12H11ClO", "space_group": "Cc", "property": "effective masses", "method": {"name": "r²SCAN+rVV10 without spin–orbit coupling or phonons, as the bare bands' conductivity masses, averaged over each edge's carriers at 300 K", "program": "The DFT code and BoltzTraP2 26.3.1"}, "notes": ["A carrier's mass is the harmonic mean over directions.", "The distance to the next band is the least at one k-point, among the states within 0.1 eV of the edge.", "The remaining notes are on the crystal's structure and ground state.", "In a crystal of molecules, the gap in r²SCAN+rVV10 was typically 35 to 45% narrower than by G₀W₀ in our tests."], "caution": "Some of these results are doubtful; see the notes after them.", "structure": {"cell": {"a": 8.35, "b": 19.537, "c": 6.789, "beta": 123.1}, "sites": [["C", "4a", 0, 0.0045, 0], ["C", "4a", 0.0013, 0.0751, 0.0009], ["C", "4a", 0.0541, 0.1136, 0.5341], ["C", "4a", 0.1495, 0.1784, 0.6001], ["C", "4a", 0.1589, 0.0465, 0.5987], ["C", "4a", 0.1527, 0.4944, 0.2827], ["C", "4a", 0.1584, 0.4234, 0.286], ["C", "4a", 0.205, 0.3451, 0.8142], ["C", "4a", 0.3241, 0.4697, 0.8892], ["C", "4a", 0.331, 0.3871, 0.3935], ["C", "4a", 0.3313, 0.3106, 0.3939], ["C", "4a", 0.3602, 0.3967, 0.9113], ["H", "4a", 0.0178, 0.4784, 0.701], ["H", "4a", 0.0564, 0.2242, 0.5338], ["H", "4a", 0.0272, 0.3939, 0.2078], ["H", "4a", 0.104, 0.3531, 0.6251], ["H", "4a", 0.1234, 0.3513, 0.8959], ["H", "4a", 0.2431, 0.0417, 0.5198], ["H", "4a", 0.1855, 0.2909, 0.2933], ["H", "4a", 0.2611, 0.0414, 0.7889], ["H", "4a", 0.2591, 0.293, 0.8429], ["H", "4a", 0.4091, 0.2903, 0.3191], ["H", "4a", 0.4018, 0.2901, 0.5725], ["O", "4a", 0.3245, 0.1852, 0.7237], ["Cl", "4a", 0.2198, 0.118, 0.1399]], "relaxed_in": "r²SCAN+rVV10", "starting_structure": "a measured one from the Crystallography Open Database"}, "values": {"electron_mass_mₑ": 2.5, "electron_masses_by_direction_mₑ": {"at 13° from the normal to the bc plane": 1.4, "at 13° from c": 2.8, "along b": 7.7}, "electron_density_of_states_mass_mₑ": 2.5, "effective_density_of_conduction_states_at_300_K_per_cm3": 9.6e+19, "conduction_bottom_at": "Γ", "distance_to_the_next_conduction_band_eV": 0.39, "hole_mass_mₑ": 3.6, "hole_masses_by_direction_mₑ": {"at 2° from c": 1.5, "along b": 7.7, "at 2° from the normal to the bc plane": 25}, "hole_density_of_states_mass_mₑ": 4.3, "effective_density_of_valence_states_at_300_K_per_cm3": 2.2e+20, "valence_top_at": "Γ", "distance_to_the_next_valence_band_eV": 0.29}, "ground_state": {"method": "r²SCAN+rVV10", "program": "dft", "energy_above_hull_meV_per_atom": 169, "magnetic_order": "none"}, "notes_on_the_results": {"notes": ["The remaining notes are on the crystal's structure and ground state.", "Its volume ends 8% smaller than in the measured structure from which it began. The calculation leaves out thermal and zero-point expansion."], "on_the_method": {"known_error": "We have no test on crystals of molecules or on bands as narrow as its holes', whose masses depend strongly on the functional, and whose real carriers often hop as small polarons."}}, "run_times": {"this_property": ["r²SCAN+rVV10 single point with band energies, 5 runs (50 atoms, 20 k-points): from 10 s (bands at 5 k-points) to 65 s (bands at 320 k-points) on 16 vCPUs (AMD EPYC), summing to 3.2 min.", "BoltzTraP2, band interpolation and Boltzmann transport (50 atoms, 5 bands, 279 irreducible k-points): 4 s on 4 vCPUs (AMD EPYC).", "Together these used 52 vCPU-minutes."]}}